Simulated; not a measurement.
{"formula": "Au2PuBr6", "space_group": "C2/c", "property": "magnetic ground state among collinear orders", "method": {"name": "r²SCAN+rVV10", "program": "dft", "known_error": "On compounds of Ce, Yb and the actinides in our tests, it told rightly whether a magnet has a net moment or is an antiferromagnet in 29 of 41, and gave moments to 30 of 43 that have no magnetic order."}, "notes": ["The moments are spins alone, and a site's is that within a sphere whose radius is about 0.4 of its atom's shortest bond.", "A label such as Br1 counts that element's sites, in the structure's order.", "The values with spin–orbit coupling rest on a further run, with no atom moved and the spins started along c. All the others leave it out. A small change in an actinide's spin doesn't show that the coupling matters little.", "A partly filled 5f shell has several states in r²SCAN, and a calculation can end in one that is up to 0.1 eV per atom above the lowest, with another gap and another ranking of the magnetic orders.", "The moments on plutonium are the spins alone, without the orbital moment, which opposes the spin and is usually as large or larger. The real moments on plutonium, and their order, may be quite different, or they may vanish. With five 5f electrons plutonium's real moment is about 1 μB at most, and with six it is zero, so a larger spin here doesn't mean a larger real moment.", "r²SCAN puts the filled 5f levels of plutonium too high and the empty ones too low, which can close a gap.", "Without a U, r²SCAN+rVV10 can turn an insulating oxide or halide with moments into a metal.", "r²SCAN+rVV10 can give a metal moments that are too large, or that the real one lacks, and can choose the wrong order."], "caution": "Some of these results are doubtful; see the notes after them.", "structure": {"cell": {"a": 13.024, "b": 13.009, "c": 6.766, "beta": 98.58}, "sites": [["Au", "8f", 0.1122, 0.003, 0.3298], ["Pu", "4e", 0, 0.3983, 0.25], ["Br", "8f", 0.1218, 0.4342, 0.6266], ["Br", "8f", 0.1227, 0.1336, 0.589], ["Br", "8f", 0.1276, 0.2641, 0.1159]], "relaxed_in": "r²SCAN+rVV10", "starting_structure": "a calculated one from the Alexandria database"}, "values": {"magnetic_order": "antiferromagnetic", "kind_of_order_is_decided_in_this_method": false, "net_moment_μB_per_formula_unit": 0.0, "site_moments_μB": {"Pu": [4.12, -4.12], "Br1": [0.05, -0.05], "Br3": [0.06, -0.06]}, "with_spin_orbit": {"sizes_of_spin_moments_μB": {"Pu": 3.91}}, "without_it_on_the_same_k_points": {"sizes_of_spin_moments_μB": {"Pu": 4.12}}, "list_of_orders": [{"order": "the ground state's order (spins opposed in none of the Pu–Pu pairs at 4.30 Å and half at 7.88 Å)", "energy_meV_per_magnetic_atom": -1.2}, {"order": "spins opposed in none of the Pu–Pu pairs at 4.30 Å and all at 7.88 Å", "energy_meV_per_magnetic_atom": -0.7}, {"order": "parallel spins", "energy_meV_per_magnetic_atom": 0}, {"order": "spins opposed in half of the Pu–Pu pairs at 4.30 Å and none at 7.88 Å", "energy_meV_per_magnetic_atom": 5.0}, {"order": "spins opposed in all of the Pu–Pu pairs at 4.30 Å and all at 7.88 Å", "energy_meV_per_magnetic_atom": 11.7}]}, "ground_state": {"method": "r²SCAN+rVV10", "program": "dft", "energy_above_hull_meV_per_atom": 72}, "notes_on_the_results": {"notes": ["By their coarse meshes of k-points, the list's energies can be several meV off.", "The crystal's relaxation moved far from the starting structure.", "The magnetic order is undecided, since the lowest states are too close to rank with confidence. One of them has a net moment of 4.1 μB per formula unit, and the values are for another. Spins are parallel out to 6.77 Å, and opposed in half of the Pu–Pu pairs at 7.88 Å and in half at 8.68 Å. The spins form (110) layers 1.9 to 7.3 Å apart, two up and two down.", "This is the lowest state found from 17 collinear starts. The list's distances and energies, per Pu, are from rougher runs with fewer k-points, on the structure relaxed from parallel spins. With the full k-points, and relaxed only where that promised a gain, this state lies 1.2 meV per Pu below parallel spins. Relaxing this order promised next to no gain, so its structure is the one to which the parallel start relaxed. The list leaves out further states, from +6.1 up."]}}